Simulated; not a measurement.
{"property": "adsorption energy", "adsorbate": "MeCHO", "adsorbate_name": "acetaldehyde", "adsorbate_formula": "C2H4O", "surface": "Mo(110), with half a layer of O in threefold hollows (2×1)", "series": ["Adsorption of aldehydes and ketones on Mo(110), with half a layer of O in threefold hollows (2×1), changing the groups on the carbonyl", "Adsorption of MeCHO on metals with adsorbed O, changing the metal, with its usual cover of O", "Adsorption of MeCHO on the metals, nitrides and oxides that meet in selective deposition, changing the surface"], "definition": "The energy of the slab with one adsorbate, less those of the relaxed clean slab and the free adsorbate, so that a negative one means binding. It has no zero-point, thermal or spin–orbit term.", "method": "Plane-wave PAW DFT, with a dipole correction and Gaussian smearing of 0.2 eV, extrapolated to none. r²SCAN+rVV10 relaxed the slabs at a cutoff of 570 eV with a Γ-centred 3×3 mesh. rev-vdW-DF2 and vdW-DF2 each relaxed the lowest structure and its references again, with no search of its own (so a looser form may be lower in it) and with the slab scaled to its own lattice, at 510 eV (570 for vdW-DF2). The free adsorbate is in a box, at Γ with 0.01 eV of smearing. The DFT code's cutoffs are the middle of a smooth edge, and its single points have its search for lower electronic states. The slab's runs have no spin.", "slab": "The slab was cut from the bulk crystal, with 4 atomic layers. The lowest 2 are held at the bulk's places. Its cell has 64 Mo and 8 O, and one adsorbate on one side, which is 0.89 per nm².", "search": "The learned potential PET-MAD with D3 and another learned potential proposed poses from 240 starts and 48 further moves. DFT took a few steps in 10 trials, and went on to relax 4. The search was for the whole molecule, and didn't look for its reactions, whose products may lie much lower. Starts were put in contact, so a barrier may lie between the gas and a structure here.", "known_errors": "This sort of face wasn't checked against measurements. On others r²SCAN+rVV10 mostly bound small adsorbates too strongly, with mean errors of 23% for atoms, radicals and CO on bare metals, 31% for other molecules there and 41% on bare conducting compounds. Against the RPA on its own structures, on Cu, Ru, Mo and TiN, r²SCAN+rVV10 bound molecules more strongly by 0.42 eV on average (44%, in 38 cases), and atoms and radicals by 0.45 eV (12%, in 17). rev-vdW-DF2 did so by 21% and 13%. In 70 random cases, two searches that were at least as thorough as this one differed by over 0.05 eV in five (by up to 1.2 eV, or about 50%), and in a sixth only one of them found a minimum with the molecule whole. So a lower structure is missed in a few per cent or more. In 25 cases, 1.3 to 2 times the area moved the energy by 0.02 eV on average (1%), and 0.19 at most. On ten metallic faces two more held layers moved CO's and O's energies by 0.06 eV on average (2%), and by 0.13 at most.", "notes": ["The pattern of O is borrowed from W(110)."], "adsorption_energy_eV": {"r²SCAN+rVV10": -1.57, "rev-vdW-DF2": -1.34, "vdW-DF2": -0.71}, "agreement": "The 3 functionals agree on the sign. They span 0.86 eV, or 55% of r²SCAN+rVV10's value.", "log10_of_the_desorption_rate_per_s": {"about": "Only an estimate, which takes the binding energy for the barrier. Its prefactor of 1e16 per second is assumed, and could be off by two or three powers of ten. Each 0.1 eV of error in the energy is about another, and r²SCAN+rVV10 mostly binds too strongly, so the true rate is probably higher, and may lie outside the range. A reaction may come first.", "150 °C": {"r²SCAN+rVV10": -3, "range_over_the_functionals": [-3, 8]}, "300 °C": {"r²SCAN+rVV10": 2, "range_over_the_functionals": [2, 10]}}, "in_r²SCAN+rVV10": {"geometry": {"about": "A bond here is a distance within 0.4 Å of the sum of two covalent radii, or 0.3 Å with H.", "binding": "Its O is bonded to 2 Mo of the surface; 1 of its C is bonded to 2 Mo of the surface.", "bonds_to_the_surface": {"adsorbate O (which had bonds to 1 C) to surface Mo (which had 1 O among its neighbours)": {"ang": [2.06], "bond_index_ICOBI": [0.46]}, "adsorbate O (which had bonds to 1 C) to surface Mo (which had 2 O among its neighbours)": {"ang": [2.2], "bond_index_ICOBI": [0.33]}, "adsorbate C (which had bonds to 1 C, 1 H and 1 O) to surface Mo (which had 1 O among its neighbours)": {"ang": [2.36, 2.69], "bond_index_ICOBI": [0.31, 0.25]}}, "height_of_its_lowest_O_over_the_outermost_O_ang": 0.61, "its_most_changed_bonds_free_and_adsorbed_ang": {"C–O": [[1.203, 1.398]], "C–H": [[1.114, 1.104], [1.093, 1.09], [1.093, 1.095], [1.087, 1.087]], "C–C": [[1.495, 1.505]]}, "angles_free_and_adsorbed_deg": {"at its bonded C": [[115.0, 120.3, 124.7], [109.4, 109.9, 113.7]]}, "largest_move_in_the_slab_but_for_H_ang": {"Mo": 0.12}, "shortest_distance_to_its_periodic_images_ang": 8.47}, "parts_of_the_energy_eV": {"straining_the_slab": 0.22, "straining_the_adsorbate": 1.99, "joining_the_two_in_those_shapes": -3.78}, "rVV10's_term_within_the_whole_eV": -0.38, "bader_charges_e": {"net_on_the_adsorbate's_atoms": -0.71, "at_its_closest_bonds_before_and_after": {"adsorbate O (which had bonds to 1 C)": [-1.17, -1.08], "surface Mo (which had 2 O among its neighbours)": [0.62, 0.84], "adsorbate C (which had bonds to 1 C, 1 H and 1 O)": [1.09, 0.22], "surface Mo (which had 1 O among its neighbours)": [0.37, 0.73]}}, "dipole_of_the_free_adsorbate_debye": 2.85, "work_function_clean_and_covered_eV": [5.17, 4.9], "d_band_centre_of_the_clean_site_from_the_fermi_level_eV": {"Mo": -0.37}, "other_relaxed_structures": [{"binding": "1 of its C is bonded to 1 Mo of the surface; its O is bonded to 3 Mo of the surface.", "closest_bonds": ["adsorbate C (which had bonds to 1 C, 1 H and 1 O) to surface Mo (which had 1 O among its neighbours), 2.21 Å", "adsorbate O (which had bonds to 1 C) to surface Mo (which had 1 O among its neighbours), 2.14 Å"], "energy_from_the_same_zero_eV": -1.55}, {"binding": "Its O is bonded to 2 Mo of the surface; 1 of its C is bonded to 1 Mo of the surface.", "closest_bonds": ["adsorbate O (which had bonds to 1 C) to surface Mo (which had 1 O among its neighbours), 2.06 Å", "adsorbate O (which had bonds to 1 C) to surface Mo (which had 2 O among its neighbours), 2.14 Å"], "energy_from_the_same_zero_eV": -1.52}, {"binding": "Its O is bonded to 2 Mo of the surface; 1 of its C is bonded to 1 O of the surface. Within the slab 1 Mo–O bond opened.", "closest_bonds": ["adsorbate O (which had bonds to 1 C) to surface Mo (which had 1 O among its neighbours), 2.10 Å", "adsorbate O (which had bonds to 1 C) to surface Mo (which had 1 O among its neighbours), 2.15 Å"], "energy_from_the_same_zero_eV": -1.32}], "structure": {"about": "In Å, from the slab's nearest atom, with z along the outward normal.", "cell_ang": [[10.891, 0.0, 0.0], [-3.63, 10.268, 0.0], [0.0, 0.0, 29.0]], "adsorbate": ["C 0.41 -1.17 3.16", "C -0.49 -1.23 1.95", "O -1.16 -0.03 1.70", "H 1.18 -0.40 3.05", "H 0.90 -2.13 3.31", "H -0.20 -0.94 4.03", "H -1.22 -2.04 2.08"], "nearest_atoms_of_the_slab": ["Mo 0.00 0.00 0.00", "Mo -2.59 -0.03 0.03", "O -3.21 -1.73 1.07", "Mo -1.76 -2.63 -0.07", "O 1.49 0.94 1.12", "O 2.41 -1.65 1.11", "O -2.25 -4.26 1.08", "Mo 0.89 -2.43 -0.02", "O -4.06 0.92 1.10", "Mo -0.91 2.67 -0.12", "Mo 2.84 -0.02 -0.05", "Mo -0.78 -5.17 -0.03", "O 3.21 -4.23 1.08", "Mo -3.51 2.52 -0.03"]}}, "as_the_other_functionals_relaxed_it": {"rev-vdW-DF2": {"lattice_longer_by_percent": 0.1, "binding": "Its O is bonded to 2 Mo of the surface; 1 of its C is bonded to 1 Mo of the surface.", "bond_from_its_O_to_Mo_ang": 2.06}, "vdW-DF2": {"lattice_longer_by_percent": 2.7, "binding": "Its O is bonded to 2 Mo of the surface; 1 of its C is bonded to 1 Mo of the surface.", "bond_from_its_O_to_Mo_ang": 2.14}}, "orbital_levels_from_the_vacuum_eV": {"about": "An empty level within 1.2 eV of the vacuum is left out.", "r²SCAN+rVV10": {"free_adsorbate": {"highest_filled": -6.19, "lowest_empty": -1.66}}}, "runs_below": "They are those on the slab with its adsorbate, and any that ran out of memory. The references' had like inputs, and are left out with their warnings. The first steps were stopped after six on purpose, which the DFT code can call a failure.", "run_times": ["relaxations with a learned potential, and not DFT (79 atoms): 35 s on one shared H100.", "search for poses with the learned potential PET-MAD-S 1.6.0 and D3 (79 atoms): 669 s on 16 vCPUs (AMD EPYC).", "r²SCAN+rVV10 first steps from several poses in the DFT code, 3 runs (79 atoms): 838 to 1,972 s each on 8 vCPUs (AMD EPYC).", "r²SCAN+rVV10 relaxation, 4 runs (79 atoms): 355 to 502 s each on 8 vCPUs (AMD EPYC).", "r²SCAN+rVV10 single point, 4 runs (79 atoms): 184 to 404 s each on 16 vCPUs (AMD EPYC).", "run in the DFT code that needed more memory, 2 runs: 353 to 606 s each on 8 vCPUs (AMD EPYC).", "rev-vdW-DF2 relaxation (79 atoms): 287 s on 8 vCPUs (AMD EPYC).", "rev-vdW-DF2 single point (79 atoms): 64 s on 16 vCPUs (AMD EPYC).", "vdW-DF2 relaxation (79 atoms): 1,239 s on 16 vCPUs (Intel Xeon).", "vdW-DF2 single point (79 atoms): 91 s on 16 vCPUs (AMD EPYC)."]}